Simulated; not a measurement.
{"formula": "Y4Ta2Sn3C3", "space_group": "C2/c", "property": "Mössbauer parameters", "of": {"nucleus": "119Sn"}, "method": {"name": "r²SCAN", "program": "dft", "known_error": "In our tests its isomer shifts missed 27 measured ones by 0.12 mm/s on average, and its splittings were typically a quarter off, and too large for tin(II)."}, "notes": ["The parameters are for atoms at rest. Velocities are for the γ ray of 23.87 keV. The splitting has the sign of eQVzz, for the excited level's tabulated quadrupole moment Q of −132 mb (Stone, IAEA, INDC(NDS)-0833, 2021). A site's number counts its element's sites in the structure's order.", "The isomer shift is against CaSnO₃ or SnO₂, from the density at the nucleus by a straight line that is fitted to the measured shifts of 27 sites. How well it ranks similar crystals hasn't been tested.", "Spin–orbit coupling is left out, which can move the gradients at and beside Ta and Sn. In our tests it moved some heavy elements' by next to nothing, and Bi's in Bi₂Se₃ by over half."], "values": {"sites": {"Sn1": {"isomer_shift_mm_per_s": 2.06, "quadrupole_splitting_mm_per_s": 2.01, "Vzz_1e21_V_per_m2": -24.2, "asymmetry": 0.16, "Vzz_axis": "at 90° to its shortest bond (to Sn)"}, "Sn2": {"isomer_shift_mm_per_s": 2.1, "quadrupole_splitting_mm_per_s": 2.05, "Vzz_1e21_V_per_m2": -24.8, "asymmetry": 0.0, "Vzz_axis": "at 90° to its shortest bond (to Sn)"}}, "mean_isomer_shift_mm_per_s": 2.08}, "structure": {"cell": {"a": 10.464, "b": 6.099, "c": 15.086, "beta": 104.02}, "sites": [["Y", "8f", 0.1159, 0.0728, 0.0937], ["Y", "8f", 0.2118, 0.0899, 0.4062], ["Ta", "8f", 0.0634, 0.4118, 0.9277], ["Sn", "4e", 0, 0.8616, 0.25], ["Sn", "8f", 0.1414, 0.4425, 0.2465], ["C", "4c", 0.25, 0.25, 0], ["C", "8f", 0.0732, 0.2803, 0.5002]], "relaxed_in": "r²SCAN", "starting_structure": "a calculated one from the Open Quantum Materials Database"}, "ground_state": {"method": "r²SCAN", "program": "dft", "energy_above_hull_meV_per_atom": 106, "magnetic_order": "none"}, "notes_on_the_results": {"notes": ["By Löwdin's projections, Sn1's valence shell holds 1.41 s and 2.91 p electrons, of which the p orbital along the axis of Vzz holds 1.20 electrons, and the two across it 0.86 each on average; Sn2's valence shell holds 1.43 s and 2.90 p electrons, of which the p orbital along the axis of Vzz holds 1.20 electrons, and the two across it 0.85 each on average. These counts move charge from anions to cations, so they compare only between sites with like neighbours, and to about 0.03 electron. In our tests such counts followed large changes of a gradient, but not always those of about 10%. In a few test crystals an s electron was worth about +3.6 mm/s of shift, and a p electron −0.4."]}, "run_times": {"this_property": ["r²SCAN single point with electric field gradients, 2 runs (24 atoms): 23 s (192 k-points) and 65 s (432 k-points) on 16 vCPUs (Intel Xeon).", "r²SCAN single point (24 atoms, 192 k-points): 42 s on 16 vCPUs (Intel Xeon).", "Together these used 35 vCPU-minutes."]}}